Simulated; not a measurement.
{"formula": "BaCoN3", "space_group": "Cmcm", "property": "magnetocrystalline anisotropy and orbital moments", "method": {"name": "r²SCAN with spin–orbit coupling, in the projected form, by second variation, summed by tetrahedra", "program": "dft", "known_error": "On 20 ferromagnetic metals in our tests, given their measured structures and orders, it had the measured easy direction for 16 and the anisotropy constant within a factor of two for 10, but another order can reverse its sign. r²SCAN has no unique form for spins that can tilt. On 60 random magnets with small cells, in the DFT code but with smearing, older PAW data and coarser k-meshes, the spin–orbit part in its multicollinear form, which we trust less, differed from the projected form's by a median of 21%, and had the other sign for 6. In the projected form, second variation came within 10% of self-consistent runs for 56 of the 58 of those that had both."}, "notes": ["The anisotropy is for 0 K, and includes the dipolar energy. We haven't tested the orbital moments against measurements.", "An element's sites are numbered as they come in the structure.", "The remaining notes are on the crystal's structure and ground state.", "r²SCAN can give a metal moments that are too large, or that the real one lacks, and can choose the wrong order."], "caution": "The crystal's structure or ground state is in some doubt; see the notes after the results.", "values": {"anisotropy_constant_MJ_per_m3": 0.17, "anisotropy_energy_meV_per_magnetic_atom": 0.079, "easy_axis": "a", "hard_axis": "c", "direction_is_clear_of_the_k_point_error": true, "orbital_moments_μB": {"spins along a": {"Co": 0.038, "N1": 0.007}, "spins along b": {"Co": 0.039, "N1": 0.002}}}, "structure": {"cell": {"a": 4.074, "b": 12.722, "c": 5.754}, "sites": [["Ba", "4c", 0, 0.3825, 0.25], ["Co", "4c", 0, 0.0861, 0.25], ["N", "4a", 0, 0, 0], ["N", "8g", 0.1478, 0.6812, 0.25]], "relaxed_in": "r²SCAN", "starting_structure": "a calculated one from the Alexandria database"}, "ground_state": {"method": "r²SCAN", "program": "dft", "energy_above_hull_meV_per_atom": 19, "magnetic_order": "antiferromagnetic", "kind_of_order_is_decided_in_this_method": false}, "notes_on_the_results": {"notes": ["In the calculated order, spins are parallel out to 4.07 Å, and opposed in half of the Co–Co pairs at 5.45 Å and in none at 5.75 Å. The real crystal's pattern can be another.", "Spin–orbit coupling is added to the collinear state by second variation. In r²SCAN the spin moments within atomic spheres are Co ±1.42, N1 ±0.36, N2 ±0.04 μB. The magnetic atoms are taken to be those of Co.", "The easiest direction is a. Spins along b cost 0.079 meV per magnetic atom more, and along c, the hardest, 0.322. The barrier between the first two is K = 0.169 MJ/m³, to within about 0.073 from the k-points and how they are summed.", "In meV per magnetic atom, the energy along b less that along a is made of +0.052 from spin–orbit coupling in second variation with smearing, +0.023 from removing the smearing and +0.003 from the dipolar fields between the atoms (without a sample's shape). Half the change in each element's spin–orbit energy is Ba −0.011, Co +0.053, N +0.012. That splits what two elements cause together equally between them, and would add up to the first part if second order were exact.", "Orbital moments are means over a site's atoms, projected on orthogonalised (Löwdin) atomic orbitals, in second variation, and positive where parallel to the atom's spin.", "The dipolar part is summed over the spin density of the run without spin–orbit coupling. It leaves out each atom's field on itself, taking an atom to be all the points that lie nearest to it. With touching spheres as the atoms, it would be +0.002 meV per magnetic atom, in place of +0.003.", "In its projected form, r²SCAN sees the spin density only along the direction that is being tested, so a tilt of the spins away from that direction has no exchange field.", "The finest k-mesh has 1,512 points. The directions' energies are summed on it by tetrahedra, which have no smearing but converge more slowly with the k-mesh. The density, the spin and orbital moments and the elements' shares have a Gaussian smearing of 0.1 eV. The PAW data and the cutoff, of 561 eV, are the defaults of the DFT code.", "The remaining notes are on the crystal's structure and ground state.", "The crystal lies 19 meV per atom above another structure of this formula, one from Alexandria in space group C2/m.", "The magnetic order is undecided, since the lowest states are too close to rank with confidence.", "The ground state's bands, in r²SCAN, touch or overlap only slightly, and that functional can close a real gap."]}, "run_times": {"this_property": ["r²SCAN single point (20 atoms, 189 k-points, spin-polarised): 16 s on 8 vCPUs (Intel Xeon).", "NumPy and SciPy, dipolar sum over the spin density: 6 s on 8 vCPUs (Intel Xeon).", "r²SCAN single point with force-theorem magnetic anisotropy, continued from the converged state (20 atoms, 189 k-points, 1,512-point k-mesh for the non-self-consistent bands, spin-polarised): 5.5 min on 8 vCPUs (Intel Xeon).", "Together these used 47 vCPU-minutes."]}}